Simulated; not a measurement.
{"material": "P6₃/mcm Nb₅N₆(0001) on Pm-3m YbIn(111)", "family": "joints between two conductors", "design": {"substrate": "YbIn", "film": "Nb5N6", "fit": 1}, "method": "One abrupt interface between two stoichiometric slabs in vacuum, at 0 K, with the film strained to the substrate. Indices are on the axes of each space group's standard setting. Each crystal was relaxed beforehand in r²SCAN+rVV10 in VASP. The learned potential PET-MAD ranked its faces and endings, and with D3 chose the arrangement, and but for magnetic metals and some other magnets set the film's thinning and inner displacements and each slab's far face, which DFT holds as they are. r²SCAN+rVV10 in our DFT code (PAW, 480 eV, dipole correction) relaxed up to 6 Å on each side of the interface, and the same atoms of each slab alone, for up to three pairs of endings. The values are those of the pair with the highest work of separation less the cost of its two cuts, which is the potential's less what the bare slabs gain in DFT.", "check_against_measurements": {"summary": "The works were compared with published values for 30 pairs. The 6 pairs of solid elements, whose values rest on estimated surface energies, were 0.27 J/m² off (root mean square), but the 24 of a metal on a carbide, nitride or boride, mostly measured as liquid drops and then raised by 28% (the median by which the solid metals' calculated surface energies exceed their liquids' measured surface tensions), were 1.3 J/m² too high on average, and their differences hardly beat predicting none (1.15 against 1.26 J/m²). The work functions of 41 faces, nearly all of elements, were 0.31 eV off, and 0.11 eV too low on average. Works between other compounds, and the distance, are unchecked. About a fifth of the library was added after this comparison: most of its magnets, ordered alloys and semimetals, every crystal of over 24 atoms, and those with Pr, Nd or a noble gas.", "properties": {"work of separation": {"bar": "missed, with an error in a change of 1.18 J/m², against a bar of 0.45 and 1.44 for predicting no change", "least_change_taken_as_resolved": "1.45 J/m²"}, "contact potential": {"bar": "missed, with an error in a change of 0.41 eV, against a bar of 0.30 and 0.82 for predicting no change", "least_change_taken_as_resolved": "0.45 eV"}}}, "warnings": ["Nothing tests how far the two crystals would react in time, or whether this interface could be grown. Other faces, endings or oxygen contents can give very different values."], "substrate": {"formula": "YbIn", "space_group": "Pm-3m", "lattice_lengths_A": [3.741, 3.741, 3.741], "face": "(111)", "cells_in_the_ending": 1, "outer_planes_before_relaxing": "Yb, In at 1.1 Å, Yb at 2.2 Å", "on_the_relaxed_bare_face": "each element's outermost atom lies at a depth of 0.0 Å for Yb and 1.0 Å for In", "bare_work_function_eV": 2.57}, "film": {"formula": "Nb5N6", "space_group": "P6_3/mcm", "lattice_lengths_A": [5.2, 5.2, 10.387], "face": "(0001)", "cells_in_the_ending": 1, "outer_planes_before_relaxing": "Nb, N₃ at 1.3 Å, Nb₃ at 2.6 Å (the cut goes through a plane of Nb₂, and leaves it partly filled, with Nb)", "on_the_relaxed_bare_face": "each element's outermost atom lies at a depth of 0.0 Å for Nb and 0.9 Å for N", "note": "The lattice lengths are the unstrained crystal's, and the bare levels the strained film's.", "bare_work_function_eV": 3.47}, "fit": "1 cell of Nb₅N₆(0001) on 1 of YbIn(111), with [1-210] along [10-1], in 24.2 Å² and 45 atoms; the film is strained by +1.7% and +1.7% in the plane and −1.1% along its normal", "values": {"work_of_separation_J_per_m2": 2.84, "shortest_distance_across_A": 2.4, "contact_potential_eV": 0.9}, "standard_errors": {}, "definitions": {"work_of_separation_J_per_m2": "The energy to part the interface into two relaxed slabs, with the film still strained.", "shortest_distance_across_A": "The shortest distance between an atom of the substrate and one of the film.", "contact_potential_eV": "The film's work function less the substrate's, on the bare faces that join."}, "search": ["the learned potential PET-MAD, with D3's dispersion, relaxed 32 placings of 2 pairs of endings, and has a work of separation of 2.80 J/m² for this one", "YbIn ends, before relaxing and in one cell of its face, in Yb, In at 1.1 Å, Yb at 2.2 Å", "Nb₅N₆ ends, before relaxing and in one cell of its face, in Nb, N₃ at 1.3 Å, Nb₃ at 2.6 Å (the cut goes through a plane of Nb₂, and leaves it partly filled, with Nb)", "the potential has no spin, and was given Ca in place of Yb"], "other_endings": ["in the same DFT with YbIn ending in In, Yb at 1.1 Å, In at 2.2 Å, which ranks 0.36 J/m² behind: contact potential −0.81 eV and work of separation 2.47 J/m², with a bare work function of 4.28 eV for YbIn and N–Yb nearest across (its joined cell's furthest atom, of Yb, moved 1.08 Å)"], "bonding": "shortest distance across 2.40 Å (N–Yb, the film's atom first); contacts within 1.17 times their covalent radii and 0.7 Å of both atoms' shortest: N–Yb 12.4 per nm² at 2.40–2.41 Å, Nb–In 4.1 per nm² at 2.72 Å", "structure": {"cell_A": [[5.29, 0.0, 0.0], [-2.645, 4.582, 0.0], [0.0, 0.0, 43.2]], "symbols": "In Yb In Yb In Yb In Yb In Yb In Yb Nb N N N Nb Nb Nb N N N Nb Nb N N N Nb Nb Nb N N N Nb Nb N N N Nb Nb Nb N N N Nb", "substrate_atoms": 12, "positions_from_the_learned_potential_A": [[0.0, 3.06, 7.57], [2.65, 1.53, 8.36], [2.64, 4.58, 9.18], [0.0, 3.06, 10.71], [2.65, 1.53, 11.84], [-0.0, 0.0, 12.9], [0.0, 3.05, 13.98], [2.65, 1.52, 15.06], [2.64, 4.58, 16.39], [-0.0, 3.05, 17.43], [2.64, 1.53, 18.16], [2.64, 4.57, 20.07], [2.65, 1.51, 35.63], [3.5, 0.05, 34.76], [3.48, 2.99, 34.76], [0.95, 1.5, 34.77], [-0.82, 1.53, 33.43], [-0.9, 4.5, 33.43], [1.72, 3.09, 33.43], [0.92, 1.48, 32.13], [3.54, 0.03, 32.12], [3.48, 3.03, 32.13], [2.64, 4.57, 30.87], [2.65, 1.51, 30.87], [1.74, 0.04, 29.62], [4.37, 1.47, 29.62], [1.81, 3.03, 29.61], [0.86, 4.53, 28.3], [0.85, 1.55, 28.3], [-1.72, 3.05, 28.3], [4.37, 1.47, 26.98], [1.81, 3.03, 26.98], [1.74, 0.04, 26.98], [2.64, 1.51, 25.73], [2.64, 4.56, 25.71], [3.54, 0.03, 24.47], [3.48, 3.03, 24.47], [0.91, 1.48, 24.47], [-0.83, 1.54, 23.17], [-0.89, 4.51, 23.17], [1.71, 3.08, 23.17], [0.92, 1.48, 21.81], [3.53, 0.03, 21.81], [3.48, 3.02, 21.81], [2.64, 1.51, 20.91]], "relaxed_positions_A": [[0.0, 3.06, 7.57], [2.65, 1.53, 8.36], [2.64, 4.58, 9.18], [0.0, 3.06, 10.71], [2.65, 1.53, 11.84], [0.0, 0.0, 12.9], [0.0, 3.05, 13.98], [2.65, 1.52, 15.0], [2.65, 4.58, 16.21], [0.0, 3.05, 17.35], [2.64, 1.52, 18.12], [2.64, 4.57, 20.08], [2.64, 1.51, 35.56], [3.5, 0.05, 34.69], [3.48, 2.99, 34.7], [0.95, 1.5, 34.7], [-0.82, 1.53, 33.36], [-0.91, 4.5, 33.36], [1.72, 3.09, 33.36], [0.91, 1.48, 32.06], [3.53, 0.03, 32.06], [3.48, 3.03, 32.06], [2.64, 4.56, 30.8], [2.64, 1.51, 30.8], [1.73, 0.04, 29.55], [4.37, 1.47, 29.55], [1.81, 3.03, 29.55], [0.86, 4.52, 28.23], [0.85, 1.55, 28.23], [-1.73, 3.05, 28.23], [4.37, 1.47, 26.91], [1.81, 3.03, 26.91], [1.74, 0.04, 26.91], [2.65, 1.52, 25.64], [2.64, 4.57, 25.68], [3.54, 0.03, 24.41], [3.48, 3.03, 24.41], [0.91, 1.48, 24.41], [-0.83, 1.55, 23.1], [-0.89, 4.5, 23.1], [1.7, 3.07, 23.1], [0.89, 1.46, 21.76], [3.56, 0.02, 21.75], [3.47, 3.06, 21.75], [2.64, 1.51, 20.84]], "largest_force_eV_per_A": 0.053}, "run_times": ["structure search with the learned potential PET-MAD and D3 (45 atoms): 83 s on 16 vCPUs (Intel Xeon).", "r²SCAN+rVV10 relaxation of a slab in our DFT code, 5 runs (12 to 45 atoms): 107 to 874 s each on 16 vCPUs (Intel Xeon).", "r²SCAN+rVV10 single point of a slab in our DFT code, 5 runs (12 to 45 atoms): 95 to 670 s each on 16 vCPUs (AMD EPYC, Intel Xeon)."]}